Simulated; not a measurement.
{"formula": "La6MgZn", "space_group": "I4/mmm", "property": "orbital make-up of the electronic states", "method": {"name": "r²SCAN, with Löwdin's projections of the states", "program": "our DFT code", "known_error": "In our tests on 61 crystals, our DFT code and VASP agreed within 0.05 eV on a centre and 1 point on a share nine times in ten, but another choice of orbitals often changes a share by 10 to 60% of itself, and typically moves a centre by 0.1 eV, or by 0.3 for an early metal's d and 0.7 for a metal's p."}, "notes": ["Our DFT code projects the states on free atoms' orbitals, made orthogonal by Löwdin's method, and our own script averages over energy, so counts and shares are approximate.", "A shell's centre is the mean energy of the middle 80% of its filled states, over all its element's atoms, and its marks are the means around their 10% and 90% points. Its count includes its share of the bonds, so a formally empty shell has one too.", "In our tests against measurement (in arXiv:1505.05245 and arXiv:2007.11150), r²SCAN put the d states of Zn and Cd 1.6 to 3.2 eV too high.", "Energies are from the Fermi level, and states are counted down to −12 eV, or −17 for La 5d and Zn 3d. A shell may have gaps between its marks, so its centre is a mean and needn't be a level. Weight in a distant band can pull a mark far out, and the centre too.", "Densities of states are of both spins, and are converged to about 5%, except beside narrow peaks and in dips. Those at the Fermi level are averaged over about 0.1 eV, so beside a steep edge they take in its tail.", "The rest of the states lies in shells that aren't named, such as most elements' outer s, or in no orbital, as between the atoms. Most metals' empty p shells aren't projected on, so their neighbours' counts and shares take in part of that weight.", "The d shell of La is wide enough to take in part of the neighbours' states, so its weight in the filled states and at the Fermi level can be too high.", "The f shell of La is empty in the free atom, so its count is mixed in from other states, and its weight in the filled states and at the Fermi level depends much on the projection.", "The remaining notes are on the crystal's structure and ground state.", "r²SCAN can give a metal moments that are too large, or that the real one lacks, and can choose the wrong order."], "structure": {"cell": {"a": 5.504, "c": 17.832}, "sites": [["La", "4e", 0, 0, 0.2491], ["La", "8g", 0, 0.5, 0.1053], ["Mg", "2a", 0, 0, 0], ["Zn", "2b", 0, 0, 0.5]], "relaxed_in": "r²SCAN", "starting_structure": "a calculated one from the Alexandria database"}, "values": {"filled_shells": {"La 5d": {"electrons_per_atom": 2.4, "centre_eV": -0.98, "lower_mark_eV": -2.4, "upper_mark_eV": -0.2}, "La 4f": {"electrons_per_atom": 0.1, "centre_eV": -0.65, "lower_mark_eV": -1.7, "upper_mark_eV": -0.1}, "Zn 3d": {"electrons_per_atom": 10.0, "centre_eV": -6.99, "lower_mark_eV": -7.0, "upper_mark_eV": -6.9}}, "states_at_the_fermi_level_per_eV_per_atom": 0.75, "mean_states_per_eV_per_atom_in_ranges_from_the_fermi_level": {"−1.5 to 0 eV": 1.22, "−0.3 to 0 eV": 1.05, "0 to 0.3 eV": 0.88, "0 to 1.5 eV": 1.38}, "shares_at_the_fermi_level_percent": {"La 5d": 75, "La 4f": 9, "the rest": 16}, "states_at_the_fermi_level_per_eV_per_atom_of_its_element": {"La 5d": 0.75, "La 4f": 0.086, "Zn 3d": 0.01}}, "ground_state": {"method": "r²SCAN", "program": "our DFT code", "energy_above_hull_meV_per_atom": 20, "magnetic_order": "antiferromagnetic"}, "notes_on_the_results": {"notes": ["Within 1.5 eV of the Fermi level the density of states, per eV and atom and averaged over about 0.1 eV, is highest (2.96) at the upper end of that range. Within 1.5 eV of the Fermi level it is lowest (0.74) at +0.05 eV."]}, "run_times": {"this_property": ["Our DFT code, r²SCAN single point with density of states, 2 runs (16 atoms, 147 k-points, 576-point k-mesh for the density of states, spin-polarised): 2.2 to 2.5 min each on 16 vCPUs (AMD EPYC)."]}}